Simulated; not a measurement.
{"step": "SiHI3* → SiI3* + H*", "face": "tetragonal MoSi₂(112)", "about": "Part of a network of reactions for the thermal atomic layer deposition of MoSi2 on itself. The slab was cut from the crystal at rev-vdW-DF2's lattice (a = 3.215, c = 7.867 Å), and is 8.3 Å thick, with its lowest 57% of atoms held and Si outermost. In rev-vdW-DF2 it had the lowest surface energy of 19 endings of 9 low-index faces that aren't polar, each in its smallest cell, at chemical potentials midway between those of the film's equilibria with its two neighbouring solids. In rev-vdW-DF2's tests of this slab with Cl, CO and an adatom, a finer k-mesh than the energies' moved an energy of adsorption by up to 0.02 eV (1.8%), a wider cell (where the site was the same) by 0.03 eV (2.3%), and more held layers by 0.09 eV (7.4%), where the percentages are of those energies' mean size. Its outer atoms shift off their symmetric places, in patterns that lie within 0.02 eV a cell of one another. The film is taken to be this form of the crystal, though it may grow in another, or be amorphous.", "method": "Plane-wave PAW DFT in our DFT code. rev-vdW-DF2 made the structures and vibrations, from starts that learned potentials proposed, and r²SCAN+rVV10, optB88-vdW and RPBE are single points on those structures. optB88-vdW is close kin to rev-vdW-DF2, so their agreement shows little, and RPBE has no dispersion, so it binds large fragments too weakly. A star marks what is adsorbed. Each fragment is alone in its cell on a clean face, where a film that grows is crowded and rough. Energies are electronic, with no zero-point energy unless they say so. The slab is Mo24Si60, with its lowest 48 atoms held, in a cell of 1.24 nm² by 27.5 Å, with a dipole correction. Its k-mesh is 2×2 shifted for structures and 3×3 for energies, which are extrapolated from a Gaussian smearing of 0.2 eV. Each energy had a search for lower electronic states. rev-vdW-DF2's also tested for a magnet, and the other methods have spin only where it found one. Wavenumbers are with the slab held still, so by the reduced mass the stretch of a bond to one of its atoms is too low, by up to about half where that atom is much the lighter. Reactants and products are each at their lowest found, and apart, from runs that aren't among those timed here. For a metal complex that any cycle doses, a whole silane, H2, O2, O3 and N2O, that is only among the forms in which it lands from the gas. Free molecules and solids were relaxed in rev-vdW-DF2 too, in cells and meshes of their own, and each method has one cutoff for them and the slab. Atoms count as bonded within 1.22 times the sum of their covalent radii plus 0.1 Å, and hollows of different stacking aren't told apart.", "search": "The learned potential PET-MAD began 18 scans and 40 guesses with the bonds half made, and refined the lowest, which it also tried at 24 other places. Another learned potential climbed from 32 copies of the lowest tops. DFT tried 2 of the lowest paths, and a lower one may exist. Moves between sites and conformers are taken to be faster than the step. One calculator jumped between all these structures, which is the likely cause of any warning on its trajectory's energy.", "known_errors": ["Against 15 barriers of small molecules on Ru, Rh, Ir and NiAl, derived from measurements (three are those of functionals that match molecular beams, one of them RPBE), the mean absolute error was 0.41 eV (46% of the mean size) in rev-vdW-DF2, 0.50 (55%) in r²SCAN+rVV10, 0.35 (39%) in optB88-vdW and 0.16 (18%) in RPBE. On average rev-vdW-DF2 put the 7 from the gas 0.56 eV (77%) too low, the 5 splittings on the surface 0.29 eV (31%) too low and the 3 recombinations 0.28 eV (22%) too high. In rev-vdW-DF2, 29 differences between them of over 0.2 eV (0.87 on average) were 58% off, and 86% had the right sign. So rev-vdW-DF2 missed our pass mark (0.2 eV and 25%, with differences under 50% off and 85% right in sign). RPBE met it. Trends between faces are barely tested. No measured case had a halogen, a precursor or a large ligand, or was on Mo or a silicide.", "A random 162 steps were searched again on PET-MAD alone, about three times as hard and from another seed. In rev-vdW-DF2 its top was over 0.1 eV lower (about 14% of a typical barrier) in 24, and that much higher in 11. Only 10 of the lower ones were converged saddles that lead to the products, and those were at most 0.5 eV lower.", "As a test of the program alone, VASP made r²SCAN+rVV10 single points on the same structures for 1099 steps of smaller fragments without spin. Its barriers differed from our DFT code's by a mean 0.004 eV (0.6% of their mean size), and by at most 0.03."], "outcome": "The top is a saddle that was converged on DFT's forces, with a negative curvature along its mode. DFT relaxations from its two sides gave the structures before and after it. Those could stop at 0.05 eV/Å, so either may be a shelf and no true minimum.", "top_above_the_reactants_eV": {"rev-vdW-DF2": 0.2, "r²SCAN+rVV10": 0.32, "optB88-vdW": 0.28, "RPBE": 0.24, "range": "0.12 eV, 46% of their mean size (0.12 eV without RPBE)"}, "top_above_the_free_molecule_eV": {"rev-vdW-DF2": -0.57, "r²SCAN+rVV10": -0.46, "optB88-vdW": -0.6, "RPBE": 0.55, "range": "1.15 eV, 211% of their mean size (0.14 eV without RPBE)", "signs": "differ, but only by RPBE's"}, "reaction_energy_eV": {"rev-vdW-DF2": -1.32, "r²SCAN+rVV10": -1.46, "optB88-vdW": -1.32, "RPBE": -1.38, "range": "0.14 eV, 10% of their mean size (0.14 eV without RPBE)", "signs": "agree"}, "rates": {"about": "By transition-state theory, at kT/h over the highest in free energy of the top and the two sides, with no tunnelling, diffusion or count of equivalent paths. Where two fragments meet, a constant is per site, and is to be multiplied by both coverages. The adsorbate's atoms vibrate harmonically on a rigid slab, with imaginary modes and those under 50 cm⁻¹ raised to that, which understates the entropy of what is loosely bound.", "°C": [200, 300, 400], "forward": {"rev-vdW-DF2_zero_point_change_to_the_top_eV": -0.1, "rev-vdW-DF2_prefactor_over_the_top_at_300_°C_per_s": "9.7e+12", "log10_rate_constant_per_s": {"rev-vdW-DF2": [11.9, 12.1, 12.3], "r²SCAN+rVV10": [10.6, 11.1, 11.4], "optB88-vdW": [11.1, 11.4, 11.7], "RPBE": [11.4, 11.8, 12.0], "range": [1.3, 1.0, 0.9], "range_without_RPBE": [1.3, 1.0, 0.9]}}, "backward": {"rev-vdW-DF2_zero_point_change_to_the_top_eV": -0.09, "rev-vdW-DF2_prefactor_over_the_top_at_300_°C_per_s": "1.2e+13", "log10_rate_constant_per_s": {"rev-vdW-DF2": [-2.2, 0.5, 2.4], "r²SCAN+rVV10": [-5.0, -1.8, 0.5], "optB88-vdW": [-3.1, -0.2, 1.8], "RPBE": [-3.3, -0.4, 1.7], "range": [2.8, 2.3, 1.9], "range_without_RPBE": [2.8, 2.3, 1.9]}}, "from_the_gas": {"about": "Of an ideal gas that is trapped at every collision, and then either leaves or takes this step, on 15 sites a nm².", "collisions_per_site_and_s_at_10_Pa": [4000.0, 3600.0, 3300.0], "log10_chance_per_collision": {"rev-vdW-DF2": [0.0, 0.0, -0.1], "r²SCAN+rVV10": [0.0, -0.2, -0.5], "optB88-vdW": [0.0, 0.0, -0.1], "RPBE": [-9.7, -8.7, -7.9], "range": [9.7, 8.7, 7.8], "range_without_RPBE": [0.0, 0.2, 0.4]}}}, "in_rev-vdW-DF2": {"apart": {"SiHI3*": "no bond to the slab", "H*": "H to 1 Si", "SiI3*": "Si to 1 Si"}, "along_the_path": {"before": {"eV_against_the_top_on_the_structures_mesh": -0.17, "parting_Si2–H3_Å": 1.49, "bonded": "no bond to the slab"}, "top": {"eV_against_the_top_on_the_structures_mesh": 0.0, "parting_Si2–H3_Å": 1.64, "bonded": "I to 1 Si (×2)"}, "after": {"eV_against_the_top_on_the_structures_mesh": -1.12, "parting_Si2–H3_Å": 2.69, "bonded": "I to 1 Si (×3); Si to 1 Si; H to 1 Mo"}}, "at_the_top": {"bonds_to_the_slab_Å": {"I1–Si(s)": [2.9], "I5–Si(s)": [2.95]}, "own_bonds_Å": {"I1–Si2": 2.59, "Si2–H3": 1.64, "Si2–I4": 2.51, "Si2–I5": 2.58}, "bader_charge_e": -0.22, "bader_charges_e": {"I1": -0.32, "Si2": 1.2, "H3": -0.39, "I4": -0.38, "I5": -0.33}, "work_function_eV": {"clean": 4.58, "with_it": 4.44}, "largest_move_of_a_slab_atom_Å": 0.2, "wavenumbers_cm-1": "191i 14 16 25 27 53 54 57 83 97 291 310 434 633 1137", "structure_Å": "I1 0.00 0.00 2.86; Si2 0.16 2.56 2.45; H3 0.27 2.44 0.81; I4 -1.38 3.76 4.03; I5 2.58 3.32 2.92; Si(s) -0.10 0.07 -0.03; Si(s) 3.01 3.40 0.00"}}, "notes": ["SiHI3* is taken as it lands from the gas, with no full bond from its Si to the slab. A form with one may be much lower, and may be the one in which it lands on another face.", "Past the top further bonds part, to give SiI2* + H* + I*, so the path doesn't end at the equation's products, and any backward rate follows only from detailed balance.", "In RPBE the reactant lies above the free molecule at this structure, so that method's rates here mean little."], "doubts": ["Some of these results are doubtful; see the notes after them."], "notes_on_the_results": {"doubts": ["SiHI3* has a pose 0.83 eV lower in rev-vdW-DF2 that counts as broken, though its Si–I distance is only 3.20 Å, so its energy depends on where a bond is taken to end."]}, "run_times": ["a search for a fragment's poses with the learned potential PET-MAD (89 atoms): 507 s on 16 vCPUs (AMD EPYC).", "a search for a step's saddles with the learned potential PET-MAD (89 atoms): 1,778 s on 16 vCPUs (AMD EPYC).", "rev-vdW-DF2 search for a saddle and its ends in our DFT code, with the learned potential PET-MAD choosing the steps, 2 runs (89 atoms): 724 to 1,245 s each on 16 vCPUs (AMD EPYC).", "rev-vdW-DF2 relaxation of a slab in our DFT code (84 atoms): 23 s on 16 vCPUs (AMD EPYC).", "rev-vdW-DF2 single point on a slab in our DFT code, with a search for lower electronic states, 3 runs (84 to 89 atoms): 18 to 295 s each on 16 vCPUs (AMD EPYC).", "r²SCAN+rVV10 single point on a slab in our DFT code, with a search for lower electronic states, 2 runs (84 to 89 atoms): 123 to 169 s each on 16 vCPUs (AMD EPYC).", "optB88-vdW single point on a slab in our DFT code, with a search for lower electronic states, 2 runs (84 to 89 atoms): 34 to 54 s each on 16 vCPUs (AMD EPYC).", "RPBE single point on a slab in our DFT code, with a search for lower electronic states, 2 runs (84 to 89 atoms): 23 to 41 s each on 16 vCPUs (AMD EPYC).", "searches for saddles and their ends with a learned potential, and not DFT (89 atoms): 22 s on one shared H100.", "rev-vdW-DF2 force constants of an adsorbate by finite differences in our DFT code (89 atoms): 558 s on 16 vCPUs (AMD EPYC)."]}